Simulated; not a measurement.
{"material": "amorphous SiO₂/largely crystalline HfO₂ with an oxide layer of Gd", "family": "dipole layers between amorphous silica and largely crystalline hafnia", "design": {"dopant": "Gd", "codopant": null, "share": 50}, "added_cations_1e14_per_cm2": {"Gd": 7.26}, "method": "Learned potentials made this structure. NEP89 quenched the two films, and PET-MAD relaxed them, and then, with every mass set to 25 u, melted the middle of the stack at 5000 K, held it at 3200 K for 4.5 ps, cooled it to 1400 K in 9 ps and then to 100 K, and relaxed it. r²SCAN in VASP at 420 eV (PAW, Γ point, dipole correction) then relaxed it for up to 12 steps, towards 0.12 eV/Å. Atoms tagged 0 stayed where the potentials put them, and those tagged 2 moved as one body. A threshold shift is the vacuum step of a blank, which is the same stack with a layer of HfO₂, less this stack's. The learned potential is poor for open 4f shells, so it melted Y in place of Gd, and only the DFT relaxation tells the two apart. There Gd is trivalent, with its 4f electrons held in the core, so their levels are left out of the gap. Our DFT code has no PAW file of Eu, Gd or Yb with 4f in the core, so VASP calculated these cells. The undoped ones are our DFT code's.", "check_against_measurements": "This method missed its check: for six elements, differences between mean shifts were 0.32 V off, where 0.25 was allowed and predicting no change gives 0.44. That supports a large change's direction, and not its size. The other quantities are unchecked. Measured with Gd alone, in other stacks: about −0.35 V from a cap of unknown dose, though +0.11 V without the gate's silicon overlayer (Caraveo-Frescas et al., Applied Physics Letters, 2012).", "limits": "There is no silicon channel, gate metal or fixed charge, and the layer was put at the interface by hand. The potentials have no explicit long-range electrostatics. PET-MAD's energies favour large dipoles more than r²SCAN's do, so it probably exaggerates differences between layers. The slab's free faces can set its gap. The melt's height is fixed by an assumed volume for each oxide, which the added thickness mostly repeats.", "note": "This is one small glass. Its step scatters from glass to glass by 0.6 to 1.2 V, depending on the layer, so only the mean of many is a prediction. A state's shares are of its weight inside VASP's PAW spheres, and another division would give other shares.", "zero_of_the_shifts": "The blank only adds HfO₂ to HfO₂, which should shift nothing, yet its vacuum step lies 0.26 ± 0.05 V from that of the stack with no layer, for an unknown cause. So the zero of these shifts is unsure by about that much, and those from the blank were mostly more negative than the measured ones.", "threshold_shift_of_all_cells_V": {"mean": -0.396, "standard_error": 0.07, "cells": 127, "mean_from_the_stack_with_no_layer": -0.132}, "r2SCAN": {"vacuum_step_hafnia_less_silica_eV": -0.839, "slab_gap_eV": 4.176, "highest_filled_state_shares": {"Si": 0.0, "O": 0.95, "Hf": 0.05, "Gd": 0.0}, "lowest_empty_state_shares": {"Si": 0.01, "O": 0.2, "Hf": 0.35, "Gd": 0.44}, "threshold_shift_V": -0.634, "largest_force_left_eV_per_angstrom": 0.273, "dopants": {"Gd": {"effective_coordination_number": 4.94, "oxygen_bond_angstrom": 2.27, "share_of_its_oxygens_on_Si": 0.37, "share_of_its_oxygens_on_Hf": 0.57}}, "Si_O_Si_bridges": 43, "oxygens_on_one_Si": 10, "O_O_bonds": 0}, "structure_from_the_learned_potentials": {"cell_angstrom": [10.5, 10.5, 29.0], "elements": "Si Si O O O O O Si O O Si O O O Si O O O Si O O Si Si O O O O Si O O O O Si O Si O Si O Si O O O O O Si O Si Si Si O O Si Si O O O O O O Si O O O O O Si O Si Si O Si O O O O Hf O Hf Hf Hf O O O O O O Hf Hf Hf O O O Hf Hf Hf O O O O O Hf O O O O Hf Hf O O Hf O Hf O O O Hf Hf O O O Hf Hf O O Hf O Hf Hf O Hf O Hf O O O O O O O O O O O O O Gd O O O Gd O Gd O O O O Gd Gd O O Gd O Gd Gd", "tags": "00011101010000001100100100011011000111101101111110000000010110110001011022212212211211211212211211212222111122221212121212111122212211111111222211111111111111111111", "positions_angstrom": [[7.484, 8.54, 6.064], [7.099, 0.85, 6.053], [1.597, 6.34, 5.722], [6.555, 9.4, 11.638], [4.919, 6.145, 11.082], [8.028, 1.127, 11.3], [4.735, 9.194, 8.731], [2.448, 8.874, 11.737], [6.748, 2.186, 5.187], [10.367, 1.936, 11.079], [2.865, 2.581, 6.189], [6.34, 3.605, 7.297], [8.898, 7.745, 6.111], [1.711, 3.65, 5.753], [1.023, 4.974, 6.364], [5.766, 0.5, 6.953], [4.136, 4.024, 9.7], [10.488, 9.312, 15.946], [5.43, 6.338, 5.828], [4.28, 2.982, 5.549], [5.702, 3.767, 11.877], [6.027, 9.98, 8.203], [9.657, 0.68, 7.883], [8.581, 4.578, 14.259], [5.428, 6.012, 7.443], [2.886, 7.628, 7.679], [1.308, 4.886, 7.966], [4.306, 6.651, 12.489], [1.306, 6.198, 10.357], [9.919, 5.189, 6.172], [6.4, 0.424, 9.485], [0.226, 5.353, 12.639], [6.574, 5.019, 8.08], [10.076, 2.051, 8.677], [5.82, 3.424, 5.756], [1.694, 3.234, 10.021], [6.576, 0.388, 11.112], [3.868, 8.239, 12.305], [1.405, 6.248, 11.985], [6.456, 7.503, 5.398], [3.454, 1.495, 10.283], [9.969, 4.516, 9.688], [7.07, 8.876, 7.612], [1.262, 7.846, 12.325], [5.308, 4.659, 10.609], [6.599, 4.803, 9.654], [10.113, 5.089, 14.151], [5.156, 2.656, 12.938], [9.45, 0.489, 10.821], [3.097, 2.569, 7.789], [2.08, 8.963, 5.593], [1.762, 10.338, 6.423], [2.645, 7.499, 6.074], [8.332, 1.097, 7.073], [2.472, 10.2, 7.867], [7.482, 9.965, 5.253], [10.321, 6.966, 8.123], [2.516, 8.827, 10.108], [4.007, 6.961, 5.385], [0.458, 5.722, 9.075], [4.464, 0.842, 17.771], [2.395, 1.121, 5.669], [9.437, 10.348, 9.278], [5.68, 1.211, 12.28], [0.201, 0.15, 6.753], [9.241, 6.435, 7.001], [7.943, 5.784, 7.693], [0.092, 3.013, 9.819], [3.154, 8.936, 8.601], [9.996, 9.881, 11.776], [3.174, 2.768, 9.377], [5.884, 4.93, 5.1], [5.634, 4.074, 21.883], [5.637, 7.574, 21.877], [8.162, 0.581, 22.078], [5.449, 7.767, 19.787], [8.159, 7.579, 22.074], [4.378, 0.574, 23.461], [5.484, 0.532, 19.775], [9.628, 4.077, 23.472], [2.908, 7.571, 22.068], [0.662, 5.589, 17.737], [1.572, 5.815, 20.23], [0.387, 0.587, 21.879], [5.967, 8.443, 17.85], [6.282, 5.818, 20.077], [4.379, 4.072, 23.466], [8.073, 2.266, 18.426], [0.041, 7.475, 16.772], [5.668, 2.326, 23.84], [1.537, 2.338, 20.16], [0.384, 4.074, 21.89], [9.628, 7.577, 23.461], [5.632, 10.17, 16.709], [0.547, 4.17, 19.519], [3.228, 2.32, 23.895], [8.524, 7.454, 16.946], [6.507, 3.46, 17.898], [0.42, 9.329, 23.823], [7.828, 8.306, 14.111], [1.796, 9.325, 22.356], [0.386, 7.573, 21.879], [2.912, 0.577, 22.07], [3.229, 9.322, 23.881], [4.388, 9.444, 20.024], [0.715, 0.472, 19.724], [5.529, 3.941, 19.67], [5.767, 6.028, 16.417], [8.478, 5.832, 23.894], [9.631, 0.578, 23.464], [5.639, 0.584, 21.881], [1.792, 2.324, 22.369], [8.784, 2.194, 16.551], [5.668, 9.325, 23.828], [6.594, 0.288, 15.111], [7.044, 5.827, 22.366], [1.737, 4.396, 16.41], [8.159, 4.078, 22.086], [0.592, 4.002, 14.863], [3.23, 5.827, 23.892], [1.803, 7.572, 19.252], [7.047, 9.329, 22.364], [4.297, 2.162, 19.969], [1.105, 3.105, 17.864], [4.143, 7.219, 16.792], [6.865, 2.285, 20.207], [4.377, 7.572, 23.456], [1.792, 5.822, 22.368], [8.481, 9.328, 23.892], [3.019, 2.193, 18.325], [0.418, 5.829, 23.84], [7.044, 2.328, 22.371], [10.39, 8.176, 18.722], [9.23, 3.582, 19.359], [3.247, 5.594, 15.952], [1.706, 9.33, 20.254], [7.003, 9.21, 20.246], [3.835, 7.021, 18.847], [6.973, 0.414, 18.177], [9.758, 0.863, 14.35], [8.48, 2.327, 23.9], [5.668, 5.826, 23.833], [0.42, 2.324, 23.843], [2.908, 4.073, 22.083], [3.956, 4.114, 18.405], [7.992, 2.086, 14.565], [10.192, 6.548, 14.914], [5.397, 6.746, 13.658], [9.534, 0.545, 18.665], [7.529, 6.493, 15.192], [2.865, 5.831, 12.59], [9.791, 9.215, 13.782], [2.098, 7.813, 17.239], [3.057, 2.828, 16.321], [5.895, 3.002, 14.365], [3.577, 2.69, 13.125], [5.843, 9.069, 13.591], [4.975, 4.007, 16.252], [2.241, 10.236, 12.506], [1.73, 0.583, 18.043], [8.309, 9.021, 18.51], [4.546, 8.84, 15.637], [0.124, 0.934, 16.405], [2.118, 1.736, 11.959]]}, "structure_after_r2SCAN": {"cell_angstrom": [10.5, 10.5, 29.0], "elements": "Si Si O O O O O Si O O Si O O O Si O O O Si O O Si Si O O O O Si O O O O Si O Si O Si O Si O O O O O Si O Si Si Si O O Si Si O O O O O O Si O O O O O Si O Si Si O Si O O O O Hf O Hf Hf Hf O O O O O O Hf Hf Hf O O O Hf Hf Hf O O O O O Hf O O O O Hf Hf O O Hf O Hf O O O Hf Hf O O O Hf Hf O O Hf O Hf Hf O Hf O Hf O O O O O O O O O O O O O Gd O O O Gd O Gd O O O O Gd Gd O O Gd O Gd Gd", "tags": "00011101010000001100100100011011000111101101111110000000010110110001011022212212211211211212211211212222111122221212121212111122212211111111222211111111111111111111", "positions_angstrom": [[7.484, 8.54, 6.064], [7.099, 0.85, 6.053], [1.597, 6.34, 5.722], [6.627, 9.042, 11.349], [4.871, 5.781, 10.982], [8.134, 0.718, 11.509], [4.735, 9.194, 8.731], [2.571, 8.635, 11.742], [6.748, 2.186, 5.187], [10.274, 1.951, 11.08], [2.865, 2.581, 6.189], [6.34, 3.605, 7.297], [8.898, 7.745, 6.111], [1.711, 3.65, 5.753], [1.023, 4.974, 6.364], [5.766, 0.5, 6.953], [4.267, 3.566, 9.764], [10.693, 8.686, 15.65], [5.43, 6.338, 5.828], [4.28, 2.982, 5.549], [5.908, 3.453, 11.833], [6.027, 9.98, 8.203], [9.657, 0.68, 7.883], [8.853, 3.896, 13.998], [5.428, 6.012, 7.443], [2.886, 7.628, 7.679], [1.308, 4.886, 7.966], [4.333, 6.272, 12.407], [1.389, 6.133, 10.282], [9.919, 5.189, 6.172], [6.519, 0.395, 9.455], [0.333, 4.93, 12.371], [6.574, 5.019, 8.08], [10.076, 2.051, 8.677], [5.82, 3.424, 5.756], [1.676, 3.229, 10.022], [6.668, 0.09, 11.044], [3.956, 7.869, 12.214], [1.48, 5.965, 11.889], [6.456, 7.503, 5.398], [3.092, 1.185, 10.247], [9.947, 4.521, 9.663], [7.07, 8.876, 7.612], [1.354, 7.568, 12.314], [5.407, 4.321, 10.583], [6.655, 4.673, 9.624], [10.379, 4.417, 13.87], [5.275, 2.288, 12.8], [9.582, 0.398, 10.8], [3.097, 2.569, 7.789], [2.08, 8.963, 5.593], [1.762, 10.338, 6.423], [2.645, 7.499, 6.074], [8.332, 1.097, 7.073], [2.472, 10.2, 7.867], [7.482, 9.965, 5.253], [10.321, 6.966, 8.123], [2.567, 8.73, 10.119], [4.007, 6.961, 5.385], [0.451, 5.707, 9.054], [4.715, 0.155, 17.471], [2.395, 1.121, 5.669], [9.419, 10.326, 9.254], [5.668, 0.852, 12.085], [0.201, 0.15, 6.753], [9.241, 6.435, 7.001], [7.943, 5.784, 7.693], [0.078, 3.02, 9.831], [3.154, 8.936, 8.601], [10.475, 9.874, 11.589], [3.075, 2.544, 9.407], [5.884, 4.93, 5.1], [5.923, 3.233, 21.555], [5.925, 6.733, 21.549], [8.45, -0.261, 21.749], [5.731, 6.987, 19.466], [8.447, 6.738, 21.746], [4.666, -0.267, 23.132], [5.736, -0.241, 19.483], [9.916, 3.235, 23.144], [3.196, 6.73, 21.74], [1.0, 4.958, 17.474], [1.869, 4.98, 19.929], [0.676, -0.254, 21.551], [6.18, 7.758, 17.527], [6.524, 5.019, 19.762], [4.668, 3.231, 23.138], [8.334, 1.552, 18.164], [0.336, 6.851, 16.467], [5.956, 1.485, 23.512], [1.777, 1.508, 19.837], [0.672, 3.233, 21.561], [9.916, 6.736, 23.133], [5.887, 9.514, 16.426], [0.81, 3.37, 19.259], [3.517, 1.479, 23.567], [8.802, 6.782, 16.613], [6.759, 2.734, 17.668], [0.708, 8.488, 23.495], [8.118, 7.672, 13.75], [2.084, 8.484, 22.028], [0.674, 6.732, 21.551], [3.2, -0.264, 21.742], [3.517, 8.481, 23.553], [4.693, 8.652, 19.746], [1.0, -0.393, 19.412], [5.768, 3.15, 19.413], [6.009, 5.393, 16.123], [8.766, 4.991, 23.566], [9.92, -0.263, 23.136], [5.927, -0.257, 21.553], [2.08, 1.483, 22.041], [9.023, 1.544, 16.287], [5.956, 8.484, 23.5], [6.866, -0.339, 14.839], [7.332, 4.986, 22.038], [1.978, 3.73, 16.105], [8.448, 3.236, 21.758], [0.931, 3.307, 14.432], [3.518, 4.986, 23.564], [2.063, 6.719, 18.91], [7.335, 8.488, 22.036], [4.543, 1.359, 19.694], [1.331, 2.402, 17.549], [4.392, 6.59, 16.486], [7.138, 1.474, 19.915], [4.665, 6.73, 23.128], [2.08, 4.98, 22.04], [8.769, 8.486, 23.564], [3.259, 1.462, 18.06], [0.707, 4.988, 23.512], [7.332, 1.487, 22.043], [10.684, 7.509, 18.407], [9.477, 2.906, 19.036], [3.491, 4.915, 15.734], [2.009, 8.473, 19.934], [7.284, 8.383, 19.93], [4.088, 6.294, 18.518], [7.228, -0.295, 17.885], [10.112, 0.369, 14.079], [8.768, 1.486, 23.572], [5.956, 4.984, 23.504], [0.708, 1.483, 23.515], [3.197, 3.232, 21.755], [4.188, 3.364, 18.21], [8.252, 1.53, 14.252], [10.525, 5.783, 14.748], [5.488, 6.266, 13.508], [9.82, -0.115, 18.375], [7.782, 5.846, 14.902], [2.883, 5.507, 12.56], [10.062, 8.731, 13.483], [2.369, 7.15, 16.903], [3.265, 2.161, 16.071], [6.116, 2.454, 14.189], [3.704, 2.405, 12.996], [6.113, 8.515, 13.354], [5.221, 3.34, 16.058], [2.469, 9.921, 12.655], [2.019, -0.163, 17.769], [8.589, 8.345, 18.171], [4.769, 8.248, 15.363], [0.426, 0.354, 16.164], [1.985, 1.425, 12.136]]}, "run_times": ["melt and quench of 2 cells with the learned potential PET-MAD, 64 runs (164 atoms): 2,354 to 4,982 s each on 4 vCPUs (AMD EPYC, Intel Xeon).", "r²SCAN relaxation in VASP, 128 runs (164 atoms): 1,077 to 14,718 s each on 16 vCPUs (AMD EPYC, Intel Xeon).", "HSE06 single point in VASP, 4 runs (164 atoms): 1,086 to 1,858 s each on 16 vCPUs (AMD EPYC)."]}